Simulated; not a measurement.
{"formula": "BaMg2O3", "space_group": "Immm", "property": "dielectric response", "method": {"name": "r²SCAN perturbation theory, at 0 K", "program": "dft", "known_error": "In our tests against measurements, in r²SCAN, electronic permittivities of main-group and closed-shell compounds were typically 4% too high (65 crystals), and static ones under 20 were 4% off (85, mostly measured at room temperature)."}, "notes": ["The indices and the reflectance, at normal incidence, hold well below the gap and above the vibrations, and the polarisability is by Clausius and Mossotti's relation. A single permittivity is a mean over directions, and the single index and the reflectance follow from the mean electronic permittivity. The principal indices are listed lowest first, and the birefringence is their spread.", "Tensors have x along a and y in the plane of a and b, and a Born tensor is that of the atom at its site's listed position, with a row for each direction of the field. An element's sites are numbered in the structure's order.", "The listed frequencies are harmonic, at Γ and transverse, with each degenerate set given once. Stability away from Γ wasn't calculated.", "The remaining notes are on the crystal's structure and ground state.", "The gap in r²SCAN is typically 20 to 30% too narrow, by our tests."], "values": {"static_permittivity": 15.3, "electronic_permittivity": 3.54, "ionic_permittivity": 11.7, "refractive_index": 1.88, "principal_refractive_indices": [1.864, 1.887, 1.895], "birefringence": 0.031, "reflectance_below_the_gap": 0.094, "electronic_polarisability_Å3_per_formula_unit": 8.69, "static_permittivity_tensor": [[17.0, 0, 0], [0, 15.2, 0], [0, 0, 13.6]], "electronic_permittivity_tensor": [[3.59, 0, 0], [0, 3.47, 0], [0, 0, 3.56]], "born_charges_e": [{"site": "Ba", "mean": 2.78, "tensor": [[3.03, 0, 0], [0, 2.75, 0], [0, 0, 2.56]]}, {"site": "Mg", "mean": 1.89, "tensor": [[1.81, 0, 0], [0, 2.03, 0], [0, 0, 1.82]]}, {"site": "O1", "mean": -2.36, "tensor": [[-2.35, 0, 0], [0, -2.65, 0], [0, 0, -2.09]]}, {"site": "O2", "mean": -2.09, "tensor": [[-2.15, 0, 0], [0, -2.08, 0], [0, 0, -2.05]]}], "infrared_active_frequencies_cm-1": [110, 141, 146, 213, 300, 379, 442, 447, 519], "permittivity_that_each_adds": [2.61, 1.71, 2.51, 0.93, 1.24, 0.97, 0.66, 0.93, 0.19], "other_optical_frequencies_cm-1": [320, 333, 346, 404, 508, 526], "highest_polar_longitudinal_frequency_cm-1": 629}, "structure": {"cell": {"a": 3.593, "b": 4.175, "c": 10.579}, "sites": [["Ba", "2a", 0, 0, 0], ["Mg", "4i", 0, 0, 0.3089], ["O", "2c", 0.5, 0.5, 0], ["O", "4j", 0.5, 0, 0.2163]], "relaxed_in": "r²SCAN", "starting_structure": "a calculated one from the Open Quantum Materials Database"}, "ground_state": {"method": "r²SCAN", "program": "dft", "energy_above_hull_meV_per_atom": 46, "magnetic_order": "none"}, "notes_on_the_results": {"notes": ["Of the 11.7 that the ions add to the mean permittivity, 2.61 comes from the vibration at 110 cm⁻¹ (kinetic energy 41% Ba, 30% Mg and 29% O), 2.51 from that at 146 cm⁻¹ (44% O, 40% Ba and 17% Mg) and 1.71 from that at 141 cm⁻¹ (41% Ba, 33% O and 26% Mg). The polar vibrations' mean frequency, weighted by what each adds and taken over inverse squares, is 158 cm⁻¹.", "The lowest optical vibration's kinetic energy is 41% Ba, 30% Mg and 29% O, and the highest one's 99% O.", "The structure's symmetry forbids piezoelectricity."]}, "run_times": {"this_property": ["r²SCAN DFPT Γ-point phonons, permittivity and Born charges with their ground state (6 atoms, 128 k-points, further k-points of its own for the field's response): 25 s on 4 vCPUs (AMD EPYC)."]}}